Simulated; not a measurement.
{"formula": "B8O", "space_group": "Cm", "property": "electric field gradients and quadrupole couplings", "method": {"name": "r²SCAN", "program": "dft", "known_error": "In our tests on 74 crystals, 83 quadrupole couplings of various elements lay typically 10% from the measured ones, and within 25% four times in five, though small ones can be far off."}, "notes": ["The gradients are for atoms at rest. Vzz is the tensor's principal value of largest size. A coupling is the size of eQVzz/h, for the isotope's tabulated quadrupole moment Q (Stone, IAEA, INDC(NDS)-0833, 2021). A site's number counts its element's sites in the structure's order.", "The remaining notes are on the crystal's structure and ground state.", "The gap in r²SCAN is typically 20 to 30% too narrow, by our tests."], "values": {"sites": {"B1": {"Vzz_1e21_V_per_m2": 1.07, "asymmetry": 0.23, "Vzz_axis": "at 55° to its shortest bond (to B)", "isotope": "11B", "quadrupole_coupling_size_MHz": 1.05, "highest_NQR_line_MHz": 0.531}, "B2": {"Vzz_1e21_V_per_m2": 1.23, "asymmetry": 0.21, "Vzz_axis": "towards a neighbouring O", "isotope": "11B", "quadrupole_coupling_size_MHz": 1.21, "highest_NQR_line_MHz": 0.609}, "B3": {"Vzz_1e21_V_per_m2": -1.28, "asymmetry": 0.29, "Vzz_axis": "towards a neighbouring B", "isotope": "11B", "quadrupole_coupling_size_MHz": 1.26, "highest_NQR_line_MHz": 0.638}, "B4": {"Vzz_1e21_V_per_m2": -1.5, "asymmetry": 0.4, "Vzz_axis": "towards a neighbouring B", "isotope": "11B", "quadrupole_coupling_size_MHz": 1.47, "highest_NQR_line_MHz": 0.753}, "B5": {"Vzz_1e21_V_per_m2": 1.25, "asymmetry": 0.02, "Vzz_axis": "towards a neighbouring O", "isotope": "11B", "quadrupole_coupling_size_MHz": 1.22, "highest_NQR_line_MHz": 0.613}, "B6": {"Vzz_1e21_V_per_m2": 1.01, "asymmetry": 0.37, "Vzz_axis": "towards a neighbouring O", "isotope": "11B", "quadrupole_coupling_size_MHz": 0.992, "highest_NQR_line_MHz": 0.507}, "B7": {"Vzz_1e21_V_per_m2": -1.16, "asymmetry": 0.03, "Vzz_axis": "towards a neighbouring B", "isotope": "11B", "quadrupole_coupling_size_MHz": 1.14, "highest_NQR_line_MHz": 0.569}, "B8": {"Vzz_1e21_V_per_m2": -1.11, "asymmetry": 0.41, "Vzz_axis": "towards a neighbouring B", "isotope": "11B", "quadrupole_coupling_size_MHz": 1.09, "highest_NQR_line_MHz": 0.559}, "B9": {"Vzz_1e21_V_per_m2": 1.44, "asymmetry": 0.18, "Vzz_axis": "at 54° to its shortest bond (to B)", "isotope": "11B", "quadrupole_coupling_size_MHz": 1.42, "highest_NQR_line_MHz": 0.713}, "B10": {"Vzz_1e21_V_per_m2": 1.12, "asymmetry": 0.25, "Vzz_axis": "towards a neighbouring O", "isotope": "11B", "quadrupole_coupling_size_MHz": 1.1, "highest_NQR_line_MHz": 0.556}, "B11": {"Vzz_1e21_V_per_m2": 1.12, "asymmetry": 0.16, "Vzz_axis": "towards a neighbouring O", "isotope": "11B", "quadrupole_coupling_size_MHz": 1.1, "highest_NQR_line_MHz": 0.554}, "B12": {"Vzz_1e21_V_per_m2": -1.21, "asymmetry": 0.12, "Vzz_axis": "towards a neighbouring B", "isotope": "11B", "quadrupole_coupling_size_MHz": 1.19, "highest_NQR_line_MHz": 0.596}, "B13": {"Vzz_1e21_V_per_m2": -1.24, "asymmetry": 0.3, "Vzz_axis": "towards a neighbouring B", "isotope": "11B", "quadrupole_coupling_size_MHz": 1.22, "highest_NQR_line_MHz": 0.62}, "B14": {"Vzz_1e21_V_per_m2": -1.35, "asymmetry": 0.3, "Vzz_axis": "towards a neighbouring B", "isotope": "11B", "quadrupole_coupling_size_MHz": 1.32, "highest_NQR_line_MHz": 0.672}, "B15": {"Vzz_1e21_V_per_m2": -1.28, "asymmetry": 0.25, "Vzz_axis": "towards a neighbouring B", "isotope": "11B", "quadrupole_coupling_size_MHz": 1.25, "highest_NQR_line_MHz": 0.634}, "B16": {"Vzz_1e21_V_per_m2": 1.21, "asymmetry": 0.21, "Vzz_axis": "towards a neighbouring O", "isotope": "11B", "quadrupole_coupling_size_MHz": 1.19, "highest_NQR_line_MHz": 0.6}, "O1": {"Vzz_1e21_V_per_m2": -14.1, "asymmetry": 0.03, "isotope": "17O", "quadrupole_coupling_size_MHz": 8.76, "highest_NQR_line_MHz": 2.63}, "O2": {"Vzz_1e21_V_per_m2": -14.4, "asymmetry": 0.06, "isotope": "17O", "quadrupole_coupling_size_MHz": 8.91, "highest_NQR_line_MHz": 2.67}, "O3": {"Vzz_1e21_V_per_m2": -13.1, "asymmetry": 0.08, "isotope": "17O", "quadrupole_coupling_size_MHz": 8.13, "highest_NQR_line_MHz": 2.43}}}, "structure": {"cell": {"a": 8.77, "b": 5.301, "c": 9.117, "beta": 110.2}, "sites": [["B", "2a", 0, 0, 0], ["B", "2a", 0.0739, 0, 0.655], ["B", "2a", 0.2031, 0, 0.9864], ["B", "2a", 0.3724, 0, 0.1438], ["B", "2a", 0.4973, 0, 0.4758], ["B", "2a", 0.5792, 0, 0.1527], ["B", "2a", 0.7053, 0, 0.4829], ["B", "2a", 0.8664, 0, 0.6534], ["B", "4b", 0.0023, 0.2204, 0.2065], ["B", "4b", 0.0751, 0.2609, 0.9216], ["B", "4b", 0.0768, 0.2349, 0.4134], ["B", "4b", 0.2022, 0.1659, 0.8186], ["B", "4b", 0.2068, 0.3305, 0.3138], ["B", "4b", 0.3672, 0.3344, 0.8245], ["B", "4b", 0.3714, 0.1698, 0.3094], ["B", "4b", 0.4949, 0.2373, 0.7179], ["O", "2a", 0.1029, 0, 0.5047], ["O", "2a", 0.4654, 0, 0.6264], ["O", "2a", 0.6107, 0, 0.0067]], "relaxed_in": "r²SCAN", "starting_structure": "a calculated one from the Materials Project"}, "ground_state": {"method": "r²SCAN", "program": "dft", "energy_above_hull_meV_per_atom": 20, "magnetic_order": "none"}, "notes_on_the_results": {"notes": ["By Löwdin's projections, B14's p orbital along the axis of Vzz holds 0.94 electrons, and the two across it 0.73 each on average; B4's p orbital along the axis of Vzz holds 0.94 electrons, and the two across it 0.72 each on average; B9's p orbital along the axis of Vzz holds 0.69 electrons, and the two across it 0.78 each on average. These counts move charge from anions to cations, so they compare only between sites with like neighbours, and to about 0.03 electron. In our tests such counts followed large changes of a gradient, but not always those of about 10%."]}, "run_times": {"this_property": ["r²SCAN single point with electric field gradients (27 atoms, 192 k-points): 7 s on 16 vCPUs (AMD EPYC).", "r²SCAN single point (27 atoms, 192 k-points): 12 s on 16 vCPUs (AMD EPYC).", "Together these used 5.1 vCPU-minutes."]}}